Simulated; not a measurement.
{"material": "In₀.₂₅Al₀.₇₅N/In₀.₁₂₅Al₀.₃₇₅Ga₀.₅N on GaN(0001)", "family": "junctions of wurtzite nitrides and oxides", "design": {"substrate": "GaN", "face": "0001", "first": "In0.25Al0.75N", "second": "In0.125Al0.375Ga0.5N"}, "junction": "In₀.₂₅Al₀.₇₅N/In₀.₁₂₅Al₀.₃₇₅Ga₀.₅N on GaN(0001)", "substrate": "GaN", "face": "0001", "method": "VASP 6.6.1, with our DFT code for larger cells. Each layer is strained to the substrate's lattice and relaxed in r²SCAN+rVV10. Its band edges are HSE06's, plus the shift that spin–orbit coupling gives the valence edge in r²SCAN. A superlattice of the two, relaxed in r²SCAN, lines them up. An alloy's conduction edge is the centre of its lowest unfolded valley. For both layers, our DFT code then relaxed the small cell and several random ones of 256 atoms in r²SCAN+rVV10, under the same strain, and calculated their levels in HSE06. The random cells' mean edges take the place of the small cell's. They are lined up with that cell by the mean potential at their atoms. The two programs' energies are matched at the small cell's highest filled and lowest empty levels, and our DFT code's unfolded weights are scaled to match VASP's in the small cell. The superlattice, the spin–orbit shift and the structures that are shown are the small cell's.", "check_against_measurements": {"summary": "Against ten measured wurtzite junctions, all with GaN or ZnO as one side, changes in the barrier for holes were worse than predicting none. That comes from ScAlN on GaN, which missed a second-hand value (Jin et al., 2020, as quoted by Lonergan et al., 2026) by 0.79 eV. Our DFT code gives the same barrier within 0.01, and the cause is unchecked. Scandium was left out of these rules after that was seen. The other nine missed by 0.07 on average, where their measured barriers average only 0.11 and none is over 0.25, so they miss the bar too. Of four barriers for electrons, two came out at about half the measured value, and one at over twice it. Larger barriers are unchecked, and the gaps weren't scored.", "properties": {"barrier for electrons": {"bar": "missed, with only four measured junctions against the six needed, which were 0.18 eV off on barriers that average 0.33", "least_change_taken_as_resolved": "0.35 eV"}, "barrier for holes": {"bar": "missed, with an error in a change of 0.25 eV, or 0.09 without one junction with scandium, where predicting no change has 0.17 and the bar is half of that", "least_change_taken_as_resolved": "0.35 eV"}}, "failed": {"barrier for holes, counting one junction with scandium, which was then left out of the family": "an error in a change of 0.25 eV, against a bar of 0.09 and 0.17 for predicting no change"}}, "limits": "The atoms are at rest and the interfaces abrupt. Each layer is taken as coherent and uniform, whether or not it could be grown so. This method's gaps are mostly too small, by up to about 0.3 eV in cubic III–V compounds, 0.5 in cubic II–VI ones and 0.9 in ZnO, so it can close a narrow gap that is really open. On this polar face the layers' polarisation gives them fields. The barriers are the steps at the interfaces, without those. In both layers, the small cell lines indium up in a chain, which tends to lift and split its top valence levels. That is why the edges are from larger cells. The splitting and the structures that are shown, the superlattice's too, have the chain, and aren't the random alloy's. The random cells' standard errors are only from the scatter between them, and their edges aren't known to have converged with their size. In both layers, the highest level of some random cells is a tail state with little of Γ's weight, and their band itself lies lower. The line-up is the mean over two cuts of the alloy's cell, of which the first is shown. The check against measurements was made without the larger cells, so it doesn't test that step.", "definition": "A barrier is the step in energy that a carrier meets in passing from the first layer into the second, as the mean of the superlattice's two interfaces. For electrons it is the second layer's conduction edge less the first's, and for holes the first layer's valence edge less the second's.", "barriers_eV": {"HSE06": {"electrons": 0.006, "holes": -0.126}, "HSE06 with spin–orbit coupling": {"electrons": 0.006, "holes": -0.129}}, "alignment_as_calculated": "of type II, with electrons in the first layer and holes in the second, whose edges lie 3.43 eV apart, though its smaller barrier is near enough to zero for the method's error to change the type", "fields_along_0001_in_the_superlattices_layers_MV_per_cm": [1.1, 0.1], "first_layer": {"material": "In0.25Al0.75N", "cell": "one special quasirandom structure of 32 atoms, and 12 random cells of 256 for its edges", "unstrained_a_by_Vegards_law_A": 3.212, "mean_strain_in_plane_percent": -0.93, "strain_along_growth_axis_percent": 0.93, "mean_tensile_stress_in_plane_GPa": -3.3, "mean_bond_lengths_A": {"Al–N": 1.905, "In–N": 2.1}, "band_gap_eV": {"HSE06": 3.557, "HSE06 with spin–orbit coupling": 3.56}, "standard_errors_of_the_random_cells_mean_eV": {"valence_edge": 0.025, "conduction_edge": 0.009, "gap": 0.03}, "small_cells_HSE06_valleys_above_its_own_conduction_edge_eV": {"Γ": [0.0], "U": [1.8, 1.79, 1.79], "K": [2.21], "M": [2.65, 2.62, 2.6]}, "small_cells_r2SCAN_splitting_of_top_two_valence_bands_by_strain_and_its_low_symmetry_eV": 0.212, "small_cells_own_highest_level_above_the_valence_edge_eV": 0.071, "structure_before_relaxing": {"cell_A": [[6.364, 0.0, 0.0], [-3.182, 5.511, 0.0], [0.0, 0.0, 10.37]], "symbols": ["In", "N", "Al", "N", "Al", "N", "Al", "N", "Al", "N", "In", "N", "Al", "N", "Al", "N", "Al", "N", "Al", "N", "In", "N", "Al", "N", "Al", "N", "Al", "N", "In", "N", "Al", "N"], "positions_A": [[0.0, 1.837, 1.296], [0.0, 1.837, 3.241], [1.591, 0.919, 3.889], [1.591, 0.919, 0.648], [0.0, 1.837, 6.481], [0.0, 1.837, 8.426], [1.591, 0.919, 9.074], [1.591, 0.919, 5.833], [-1.591, 4.593, 1.296], [-1.591, 4.593, 3.241], [0.0, 3.674, 3.889], [0.0, 3.674, 0.648], [-1.591, 4.593, 6.481], [-1.591, 4.593, 8.426], [0.0, 3.674, 9.074], [0.0, 3.674, 5.833], [3.182, 1.837, 1.296], [3.182, 1.837, 3.241], [4.773, 0.919, 3.889], [4.773, 0.919, 0.648], [3.182, 1.837, 6.481], [3.182, 1.837, 8.426], [4.773, 0.919, 9.074], [4.773, 0.919, 5.833], [1.591, 4.593, 1.296], [1.591, 4.593, 3.241], [3.182, 3.674, 3.889], [3.182, 3.674, 0.648], [1.591, 4.593, 6.481], [1.591, 4.593, 8.426], [3.182, 3.674, 9.074], [3.182, 3.674, 5.833]]}, "structure_after_relaxing": {"cell_A": [[6.364, 0.0, 0.0], [-3.182, 5.511, 0.0], [0.0, 0.0, 10.408]], "symbols": ["In", "N", "Al", "N", "Al", "N", "Al", "N", "Al", "N", "In", "N", "Al", "N", "Al", "N", "Al", "N", "Al", "N", "In", "N", "Al", "N", "Al", "N", "Al", "N", "In", "N", "Al", "N"], "positions_A": [[0.014, 1.835, 1.274], [0.015, 1.711, 3.361], [1.579, 0.891, 3.894], [1.717, 0.845, 0.571], [-0.004, 1.798, 6.531], [-0.014, 1.81, 8.501], [1.592, 0.897, 9.108], [1.482, 0.834, 5.826], [-1.594, 4.614, 1.245], [-1.696, 4.683, 3.125], [-0.018, 3.708, 3.943], [-0.018, 3.819, 0.591], [-1.616, 4.593, 6.532], [-1.632, 4.587, 8.469], [-0.03, 3.68, 9.098], [-0.114, 3.601, 6.071], [3.171, 1.817, 1.283], [3.17, 1.826, 3.239], [4.784, 0.911, 3.844], [4.645, 0.863, 0.628], [3.193, 1.857, 6.5], [3.18, 1.849, 8.637], [4.755, 0.915, 9.172], [4.905, 0.982, 5.718], [1.582, 4.607, 1.238], [1.694, 4.664, 3.147], [3.198, 3.702, 3.767], [3.186, 3.665, 0.696], [1.656, 4.598, 6.568], [1.603, 4.586, 8.69], [3.189, 3.671, 9.203], [3.339, 3.761, 5.649]]}}, "second_layer": {"material": "In0.125Al0.375Ga0.5N", "cell": "one special quasirandom structure of 32 atoms, and 12 random cells of 256 for its edges", "unstrained_a_by_Vegards_law_A": 3.197, "mean_strain_in_plane_percent": -0.47, "strain_along_growth_axis_percent": 0.5, "mean_tensile_stress_in_plane_GPa": -1.8, "mean_bond_lengths_A": {"Al–N": 1.903, "Ga–N": 1.951, "In–N": 2.091}, "band_gap_eV": {"HSE06": 3.437, "HSE06 with spin–orbit coupling": 3.436}, "standard_errors_of_the_random_cells_mean_eV": {"valence_edge": 0.015, "conduction_edge": 0.004, "gap": 0.018}, "small_cells_HSE06_valleys_above_its_own_conduction_edge_eV": {"Γ": [0.0], "U": [1.97, 1.94, 1.94], "K": [2.6], "M": [2.92, 2.81, 2.81]}, "small_cells_r2SCAN_splitting_of_top_two_valence_bands_by_strain_and_its_low_symmetry_eV": 0.23, "small_cells_own_highest_level_above_the_valence_edge_eV": 0.18, "structure_before_relaxing": {"cell_A": [[6.364, 0.0, 0.0], [-3.182, 5.511, 0.0], [0.0, 0.0, 10.367]], "symbols": ["Al", "N", "Ga", "N", "In", "N", "Ga", "N", "Al", "N", "Ga", "N", "In", "N", "Ga", "N", "Ga", "N", "Ga", "N", "Al", "N", "Al", "N", "Ga", "N", "Ga", "N", "Al", "N", "Al", "N"], "positions_A": [[0.0, 1.837, 1.296], [0.0, 1.837, 3.24], [1.591, 0.919, 3.888], [1.591, 0.919, 0.648], [0.0, 1.837, 6.48], [0.0, 1.837, 8.423], [1.591, 0.919, 9.071], [1.591, 0.919, 5.832], [-1.591, 4.593, 1.296], [-1.591, 4.593, 3.24], [0.0, 3.674, 3.888], [0.0, 3.674, 0.648], [-1.591, 4.593, 6.48], [-1.591, 4.593, 8.423], [0.0, 3.674, 9.071], [0.0, 3.674, 5.832], [3.182, 1.837, 1.296], [3.182, 1.837, 3.24], [4.773, 0.919, 3.888], [4.773, 0.919, 0.648], [3.182, 1.837, 6.48], [3.182, 1.837, 8.423], [4.773, 0.919, 9.071], [4.773, 0.919, 5.832], [1.591, 4.593, 1.296], [1.591, 4.593, 3.24], [3.182, 3.674, 3.888], [3.182, 3.674, 0.648], [1.591, 4.593, 6.48], [1.591, 4.593, 8.423], [3.182, 3.674, 9.071], [3.182, 3.674, 5.832]]}, "structure_after_relaxing": {"cell_A": [[6.364, 0.0, 0.0], [-3.182, 5.511, 0.0], [0.0, 0.0, 10.39]], "symbols": ["Al", "N", "Ga", "N", "In", "N", "Ga", "N", "Al", "N", "Ga", "N", "In", "N", "Ga", "N", "Ga", "N", "Ga", "N", "Al", "N", "Al", "N", "Ga", "N", "Ga", "N", "Al", "N", "Al", "N"], "positions_A": [[-0.019, 1.826, 1.28], [-0.022, 1.824, 3.188], [1.598, 0.923, 3.809], [1.56, 0.901, 0.739], [0.01, 1.843, 6.513], [-0.026, 1.822, 8.635], [1.612, 0.931, 9.181], [1.732, 1.0, 5.73], [-1.61, 4.582, 1.28], [-1.613, 4.58, 3.188], [0.007, 3.679, 3.809], [-0.031, 3.656, 0.739], [-1.581, 4.598, 6.513], [-1.617, 4.578, 8.635], [0.021, 3.686, 9.181], [0.141, 3.756, 5.73], [3.191, 1.843, 1.28], [3.196, 1.845, 3.212], [4.756, 0.909, 3.88], [4.791, 0.929, 0.612], [3.183, 1.838, 6.481], [3.214, 1.856, 8.433], [4.757, 0.909, 9.105], [4.652, 0.849, 5.844], [1.6, 4.598, 1.28], [1.605, 4.601, 3.212], [3.165, 3.664, 3.88], [3.2, 3.685, 0.612], [1.592, 4.593, 6.481], [1.623, 4.611, 8.433], [3.166, 3.665, 9.105], [3.061, 3.604, 5.844]]}}, "superlattice_before_relaxing": {"cell_A": [[6.364, 0.0, 0.0], [-3.182, 5.511, 0.0], [0.0, 0.0, 31.197]], "symbols": ["In", "N", "Al", "N", "Al", "N", "Al", "N", "Al", "N", "In", "N", "Al", "N", "Al", "N", "Al", "N", "Al", "N", "In", "N", "Al", "N", "Al", "N", "Al", "N", "In", "N", "Al", "N", "In", "N", "Al", "N", "Al", "N", "In", "N", "Al", "N", "Al", "N", "Al", "N", "Al", "N", "Al", "N", "Ga", "N", "In", "N", "Ga", "N", "Al", "N", "Ga", "N", "In", "N", "Ga", "N", "Ga", "N", "Ga", "N", "Al", "N", "Al", "N", "Ga", "N", "Ga", "N", "Al", "N", "Al", "N", "Al", "N", "Ga", "N", "Al", "N", "Ga", "N", "Ga", "N", "Ga", "N", "Ga", "N", "Ga", "N"], "positions_A": [[0.014, 1.835, 1.274], [0.015, 1.711, 3.361], [1.579, 0.891, 3.894], [1.717, 0.845, 0.571], [-0.004, 1.798, 6.531], [-0.014, 1.81, 8.501], [1.592, 0.897, 9.108], [1.482, 0.834, 5.826], [-1.594, 4.614, 1.245], [-1.696, 4.683, 3.125], [-0.018, 3.708, 3.943], [-0.018, 3.819, 0.591], [-1.616, 4.593, 6.532], [-1.632, 4.587, 8.469], [-0.03, 3.68, 9.098], [-0.114, 3.601, 6.071], [3.171, 1.817, 1.283], [3.17, 1.826, 3.239], [4.784, 0.911, 3.844], [4.645, 0.863, 0.628], [3.193, 1.857, 6.5], [3.18, 1.849, 8.637], [4.755, 0.915, 9.172], [4.905, 0.982, 5.718], [1.582, 4.607, 1.238], [1.694, 4.664, 3.147], [3.198, 3.702, 3.767], [3.186, 3.665, 0.696], [1.656, 4.598, 6.568], [1.603, 4.586, 8.69], [3.189, 3.671, 9.203], [3.339, 3.761, 5.649], [0.014, 1.835, 11.682], [0.015, 1.711, 13.769], [1.579, 0.891, 14.302], [1.717, 0.845, 10.98], [-1.594, 4.614, 11.653], [-1.696, 4.683, 13.533], [-0.018, 3.708, 14.351], [-0.018, 3.819, 10.999], [3.171, 1.817, 11.691], [3.17, 1.826, 13.647], [4.784, 0.911, 14.252], [4.645, 0.863, 11.036], [1.582, 4.607, 11.646], [1.694, 4.664, 13.555], [3.198, 3.702, 14.175], [3.186, 3.665, 11.104], [-0.019, 1.826, 16.892], [-0.022, 1.824, 18.8], [1.598, 0.923, 19.421], [1.56, 0.901, 16.351], [0.01, 1.843, 22.125], [-0.026, 1.822, 24.248], [1.612, 0.931, 24.793], [1.732, 1.0, 21.342], [-1.61, 4.582, 16.892], [-1.613, 4.58, 18.8], [0.007, 3.679, 19.421], [-0.031, 3.656, 16.351], [-1.581, 4.598, 22.125], [-1.617, 4.578, 24.248], [0.021, 3.686, 24.793], [0.141, 3.756, 21.342], [3.191, 1.843, 16.892], [3.196, 1.845, 18.824], [4.756, 0.909, 19.492], [4.791, 0.929, 16.224], [3.183, 1.838, 22.093], [3.214, 1.856, 24.045], [4.757, 0.909, 24.717], [4.652, 0.849, 21.456], [1.6, 4.598, 16.892], [1.605, 4.601, 18.824], [3.165, 3.664, 19.492], [3.2, 3.685, 16.224], [1.592, 4.593, 22.093], [1.623, 4.611, 24.045], [3.166, 3.665, 24.717], [3.061, 3.604, 21.456], [-0.019, 1.826, 27.282], [-0.022, 1.824, 29.189], [1.598, 0.923, 29.811], [1.56, 0.901, 26.741], [-1.61, 4.582, 27.282], [-1.613, 4.58, 29.189], [0.007, 3.679, 29.811], [-0.031, 3.656, 26.741], [3.191, 1.843, 27.282], [3.196, 1.845, 29.214], [4.756, 0.909, 29.882], [4.791, 0.929, 26.614], [1.6, 4.598, 27.282], [1.605, 4.601, 29.214], [3.165, 3.664, 29.882], [3.2, 3.685, 26.614]]}, "superlattice_after_relaxing": {"cell_A": [[6.364, 0.0, 0.0], [-3.182, 5.511, 0.0], [0.0, 0.0, 31.197]], "symbols": ["In", "N", "Al", "N", "Al", "N", "Al", "N", "Al", "N", "In", "N", "Al", "N", "Al", "N", "Al", "N", "Al", "N", "In", "N", "Al", "N", "Al", "N", "Al", "N", "In", "N", "Al", "N", "In", "N", "Al", "N", "Al", "N", "In", "N", "Al", "N", "Al", "N", "Al", "N", "Al", "N", "Al", "N", "Ga", "N", "In", "N", "Ga", "N", "Al", "N", "Ga", "N", "In", "N", "Ga", "N", "Ga", "N", "Ga", "N", "Al", "N", "Al", "N", "Ga", "N", "Ga", "N", "Al", "N", "Al", "N", "Al", "N", "Ga", "N", "Al", "N", "Ga", "N", "Ga", "N", "Ga", "N", "Ga", "N", "Ga", "N"], "positions_A": [[0.015, 1.843, 1.251], [0.019, 1.72, 3.349], [1.582, 0.9, 3.887], [1.731, 0.862, 0.575], [-0.001, 1.804, 6.534], [-0.016, 1.81, 8.509], [1.587, 0.895, 9.123], [1.483, 0.838, 5.825], [-1.589, 4.627, 1.231], [-1.694, 4.692, 3.117], [-0.015, 3.716, 3.936], [0.002, 3.839, 0.614], [-1.614, 4.597, 6.537], [-1.633, 4.586, 8.478], [-0.034, 3.678, 9.114], [-0.112, 3.606, 6.069], [3.179, 1.831, 1.275], [3.177, 1.837, 3.235], [4.791, 0.923, 3.846], [4.644, 0.866, 0.612], [3.193, 1.859, 6.508], [3.176, 1.847, 8.647], [4.753, 0.914, 9.181], [4.907, 0.988, 5.722], [1.596, 4.621, 1.247], [1.704, 4.676, 3.152], [3.204, 3.711, 3.772], [3.185, 3.678, 0.685], [1.655, 4.603, 6.575], [1.598, 4.585, 8.7], [3.187, 3.67, 9.211], [3.34, 3.764, 5.656], [0.002, 1.823, 11.714], [-0.003, 1.694, 13.813], [1.588, 0.892, 14.314], [1.707, 0.839, 11.0], [-1.607, 4.606, 11.676], [-1.719, 4.672, 13.566], [-0.012, 3.711, 14.338], [-0.026, 3.81, 11.022], [3.167, 1.815, 11.699], [3.166, 1.824, 13.652], [4.758, 0.895, 14.286], [4.639, 0.858, 11.044], [1.581, 4.603, 11.654], [1.699, 4.662, 13.56], [3.176, 3.685, 14.222], [3.181, 3.66, 11.11], [-0.011, 1.791, 16.87], [-0.016, 1.799, 18.782], [1.602, 0.917, 19.419], [1.561, 0.868, 16.234], [0.007, 1.84, 22.115], [-0.027, 1.823, 24.242], [1.611, 0.934, 24.788], [1.735, 0.998, 21.34], [-1.621, 4.581, 16.899], [-1.624, 4.578, 18.8], [0.006, 3.664, 19.387], [-0.043, 3.641, 16.453], [-1.577, 4.593, 22.114], [-1.616, 4.579, 24.243], [0.023, 3.687, 24.788], [0.142, 3.749, 21.32], [3.183, 1.831, 16.826], [3.19, 1.836, 18.779], [4.752, 0.9, 19.469], [4.791, 0.911, 16.191], [3.186, 1.834, 22.09], [3.217, 1.857, 24.046], [4.759, 0.911, 24.722], [4.65, 0.846, 21.44], [1.617, 4.587, 16.879], [1.612, 4.59, 18.812], [3.163, 3.649, 19.482], [3.218, 3.686, 16.152], [1.59, 4.59, 22.077], [1.623, 4.614, 24.039], [3.166, 3.668, 24.712], [3.063, 3.598, 21.45], [-0.014, 1.837, 27.295], [-0.011, 1.844, 29.214], [1.605, 0.914, 29.829], [1.559, 0.909, 26.74], [-1.608, 4.588, 27.272], [-1.61, 4.59, 29.171], [-0.01, 3.703, 29.848], [-0.028, 3.661, 26.74], [3.187, 1.853, 27.286], [3.186, 1.861, 29.223], [4.752, 0.923, 29.868], [4.794, 0.935, 26.629], [1.6, 4.599, 27.295], [1.603, 4.599, 29.24], [3.187, 3.681, 29.897], [3.199, 3.692, 26.613]]}, "run_times": ["r²SCAN+rVV10 relaxation of the 32-atom cell in our DFT code, 2 runs (32 atoms): 13 s each on 16 vCPUs (AMD EPYC).", "HSE06 levels of the 32-atom cell in our DFT code, 2 runs (32 atoms): 23 to 69 s each on 16 vCPUs (AMD EPYC, Intel Xeon).", "r²SCAN+rVV10 relaxation of a random cell of 256 atoms in our DFT code, 24 runs (256 atoms): 131 to 962 s each on 32 vCPUs (AMD EPYC, Intel Xeon).", "HSE06 levels of a random cell of 256 atoms in our DFT code, 12 runs (256 atoms): 11 to 18 s each on one H200.", "HSE06 levels of a random cell of 256 atoms in our DFT code, 6 runs (256 atoms): 112 to 380 s each on 32 vCPUs (AMD EPYC, Intel Xeon).", "HSE06 levels of a random cell of 256 atoms in our DFT code, 6 runs (256 atoms): 15 to 24 s each on one H100."]}